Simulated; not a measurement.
{"formula": "BaSrYSbO6", "space_group": "F-43m", "property": "band gap under pressure", "method": {"name": "r²SCAN, from cells of slightly less and more volume with the shape and atoms relaxed, at 0 K", "program": "dft", "known_error": "In our tests of r²SCAN on nine mostly stiff crystals without moments, the gap's dE/d ln V was on average 1.0 eV from the measured one and its dE/dP 7 meV per GPa, though a soft crystal's error per GPa can be many times that."}, "notes": ["The slopes leave out spin–orbit coupling, which can change them.", "The remaining notes are on the crystal's structure and ground state.", "The gap in r²SCAN is typically 20 to 30% too narrow, by our tests."], "values": {"gap_slope_with_pressure_meV_per_GPa": 73.7, "gap_slope_with_log_volume_eV": -10.7, "least_direct_gap_slope_with_log_volume_eV": -10.7, "hydrostatic_bulk_modulus_GPa": 146}, "structure": {"cell": {"a": 8.373}, "sites": [["Ba", "4a", 0, 0, 0], ["Sr", "4b", 0.5, 0.5, 0.5], ["Y", "4c", 0.25, 0.25, 0.25], ["Sb", "4d", 0.75, 0.75, 0.75], ["O", "24g", 0.5135, 0.25, 0.25]], "relaxed_in": "r²SCAN", "starting_structure": "a calculated one from the Materials Project"}, "ground_state": {"method": "r²SCAN", "program": "dft", "energy_above_hull_meV_per_atom": 27, "band_gap_eV": 4.69, "band_gap_with_spin_orbit_eV": 4.69, "magnetic_order": "none"}, "notes_on_the_results": {"notes": ["With 2% less and more volume (steps of 0.02 in ln V), and the shape and atoms relaxed, the pressure changes by +3.05 and −2.78 GPa, which is a bulk modulus of 146 GPa.", "The r²SCAN gap changes by +217 meV when squeezed and by −213 meV when stretched, so dE/d ln V is −10.75 eV and dE/dP is 73.7 meV per GPa.", "The gap stays direct, so the least direct gap has nearly the same slope.", "The remaining notes are on the crystal's structure and ground state.", "Another structure of this formula, one from the Materials Project in space group P222, lies 12 meV per atom below the crystal."]}, "run_times": {"this_property": ["r²SCAN relaxation in a fixed cell (10 atoms, 7×7×7 k-mesh, 1 step): 4 s on 16 vCPUs (AMD EPYC).", "r²SCAN relaxation in a fixed cell, 2 runs (10 atoms, 7×7×7 k-mesh, 3 steps): 16 to 17 s each on 4 vCPUs (AMD EPYC).", "r²SCAN single point with band energies, 3 runs (10 atoms, 4×4×4 k-mesh, bands at 22 k-points): 9 to 12 s each on 4 vCPUs (AMD EPYC), summing to 31 s.", "Together these used 5.3 vCPU-minutes."]}}